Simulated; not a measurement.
{"formula": "LaPd4Ag", "space_group": "F-43m", "property": "orbital make-up of the electronic states", "method": {"name": "r²SCAN, with Löwdin's projections of the states", "program": "our DFT code", "known_error": "In our tests on 61 crystals, our DFT code and VASP agreed within 0.05 eV on a centre and 1 point on a share nine times in ten, but another choice of orbitals often changes a share by 10 to 60% of itself, and typically moves a centre by 0.1 eV, or by 0.3 for an early metal's d and 0.7 for a metal's p."}, "notes": ["Our DFT code projects the states on free atoms' orbitals, made orthogonal by Löwdin's method, and our own script averages over energy, so counts and shares are approximate.", "A shell's centre is the mean energy of the middle 80% of its filled states, over all its element's atoms, and its marks are the means around their 10% and 90% points. Its count includes its share of the bonds, so a formally empty shell has one too.", "Energies are from the Fermi level, and states are counted down to −12 eV, or −17 for La 5d. A shell may have gaps between its marks, so its centre is a mean and needn't be a level. Weight in a distant band can pull a mark far out, and the centre too.", "Densities of states are of both spins, and are converged to about 5%, except beside narrow peaks and in dips. Those at the Fermi level are averaged over about 0.1 eV, so beside a steep edge they take in its tail.", "The rest of the states lies in shells that aren't named, such as most elements' outer s, or in no orbital, as between the atoms. Most metals' empty p shells aren't projected on, so their neighbours' counts and shares take in part of that weight.", "The d shell of La is wide enough to take in part of the neighbours' states, so its weight in the filled states and at the Fermi level can be too high.", "The f shell of La is empty in the free atom, so its count is mixed in from other states, and its weight in the filled states and at the Fermi level depends much on the projection."], "structure": {"cell": {"a": 7.615}, "sites": [["La", "4a", 0, 0, 0], ["Pd", "16e", 0.6244, 0.6244, 0.6244], ["Ag", "4c", 0.25, 0.25, 0.25]], "relaxed_in": "r²SCAN", "starting_structure": "a calculated one from the Alexandria database"}, "values": {"filled_shells": {"La 5d": {"electrons_per_atom": 2.1, "centre_eV": -2.41, "lower_mark_eV": -4.6, "upper_mark_eV": -0.2}, "La 4f": {"electrons_per_atom": 0.2, "centre_eV": -2.22, "lower_mark_eV": -4.3, "upper_mark_eV": -0.5}, "Pd 4d": {"electrons_per_atom": 9.3, "centre_eV": -2.55, "lower_mark_eV": -4.4, "upper_mark_eV": -1.0}, "Ag 4d": {"electrons_per_atom": 9.8, "centre_eV": -4.18, "lower_mark_eV": -4.7, "upper_mark_eV": -2.6}}, "states_at_the_fermi_level_per_eV_per_atom": 0.86, "mean_states_per_eV_per_atom_in_ranges_from_the_fermi_level": {"−1.5 to 0 eV": 1.25, "−0.3 to 0 eV": 0.81, "0 to 0.3 eV": 0.6, "0 to 1.5 eV": 0.3}, "shares_at_the_fermi_level_percent": {"Pd 4d": 58, "La 5d": 16, "La 4f": 1, "Ag 4d": 1, "the rest": 25}, "states_at_the_fermi_level_per_eV_per_atom_of_its_element": {"La 5d": 0.83, "La 4f": 0.047, "Pd 4d": 0.74, "Ag 4d": 0.026}}, "ground_state": {"method": "r²SCAN", "program": "our DFT code", "energy_above_hull_meV_per_atom": 17, "magnetic_order": "none"}, "notes_on_the_results": {"notes": ["Within 1.5 eV of the Fermi level the density of states, per eV and atom and averaged over about 0.1 eV, is highest (3.32) at −1.40 eV. It stays above half of that from −1.98 to −1.23 eV, which reaches beyond those 1.5 eV. Within 1.5 eV of the Fermi level it is lowest (0.16) at +0.75 eV."]}, "run_times": {"this_property": ["Our DFT code, r²SCAN single point with density of states (6 atoms, 8×8×8 k-mesh, 15×15×15 k-mesh for the density of states): 37 s on 4 vCPUs (AMD EPYC)."]}}